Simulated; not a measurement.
{"material": "Pm-3m YZn(111) on P6₃/mmc Pt₂Si₃(0001)", "family": "joints between two conductors", "design": {"substrate": "Pt2Si3", "film": "YZn", "fit": 1}, "method": "One abrupt interface between two stoichiometric slabs in vacuum, at 0 K, with the film strained to the substrate. Indices are on the axes of each space group's standard setting. Each crystal was relaxed beforehand in r²SCAN+rVV10 in VASP. The learned potential PET-MAD ranked its faces and endings, and with D3 chose the arrangement, and but for magnetic metals and some other magnets set the film's thinning and inner displacements and each slab's far face, which DFT holds as they are. r²SCAN+rVV10 in our DFT code (PAW, 480 eV, dipole correction) relaxed up to 6 Å on each side of the interface, and the same atoms of each slab alone, for up to three pairs of endings. The values are those of the pair with the highest work of separation less the cost of its two cuts, which is the potential's less what the bare slabs gain in DFT.", "check_against_measurements": {"summary": "The works were compared with published values for 30 pairs. The 6 pairs of solid elements, whose values rest on estimated surface energies, were 0.27 J/m² off (root mean square), but the 24 of a metal on a carbide, nitride or boride, mostly measured as liquid drops and then raised by 28% (the median by which the solid metals' calculated surface energies exceed their liquids' measured surface tensions), were 1.3 J/m² too high on average, and their differences hardly beat predicting none (1.15 against 1.26 J/m²). The work functions of 41 faces, nearly all of elements, were 0.31 eV off, and 0.11 eV too low on average. Works between other compounds, and the distance, are unchecked. About a fifth of the library was added after this comparison: most of its magnets, ordered alloys and semimetals, every crystal of over 24 atoms, and those with Pr, Nd or a noble gas.", "properties": {"work of separation": {"bar": "missed, with an error in a change of 1.18 J/m², against a bar of 0.45 and 1.44 for predicting no change", "least_change_taken_as_resolved": "1.45 J/m²"}, "contact potential": {"bar": "missed, with an error in a change of 0.41 eV, against a bar of 0.30 and 0.82 for predicting no change", "least_change_taken_as_resolved": "0.45 eV"}}}, "warnings": ["Nothing tests how far the two crystals would react in time, or whether this interface could be grown. Other faces, endings or oxygen contents can give very different values."], "substrate": {"formula": "Pt2Si3", "space_group": "P6_3/mmc", "lattice_lengths_A": [3.903, 3.903, 12.003], "face": "(0001)", "cells_in_the_ending": 1, "outer_planes_before_relaxing": "Pt, Si at 0.9 Å, Si at 2.4 Å", "on_the_relaxed_bare_face": "each element's outermost atom lies at a depth of 0.0 Å for Pt and 0.6 Å for Si", "bare_work_function_eV": 4.4}, "film": {"formula": "YZn", "space_group": "Pm-3m", "lattice_lengths_A": [3.553, 3.553, 3.553], "face": "(111)", "cells_in_the_ending": 1, "outer_planes_before_relaxing": "Zn, Y at 1.0 Å, Zn at 2.1 Å", "on_the_relaxed_bare_face": "each element's outermost atom lies at a depth of 0.0 Å for Zn and 0.7 Å for Y", "note": "The lattice lengths are the unstrained crystal's, and the bare levels the strained film's.", "bare_work_function_eV": 3.66}, "fit": "4 cells of YZn(111) on 7 of Pt₂Si₃(0001), with [1-10] along [5-4-10], in 92.3 Å² and 118 atoms; the film is strained by +2.8% and +2.8% in the plane and −1.5% along its normal", "values": {"work_of_separation_J_per_m2": 3.11, "shortest_distance_across_A": 2.36, "contact_potential_eV": -0.75}, "standard_errors": {}, "definitions": {"work_of_separation_J_per_m2": "The energy to part the interface into two relaxed slabs, with the film still strained.", "shortest_distance_across_A": "The shortest distance between an atom of the substrate and one of the film.", "contact_potential_eV": "The film's work function less the substrate's, on the bare faces that join."}, "search": ["the learned potential PET-MAD, with D3's dispersion, relaxed 96 placings of 6 pairs of endings, and has a work of separation of 3.19 J/m² for this one", "Pt₂Si₃ ends, before relaxing and in one cell of its face, in Pt, Si at 0.9 Å, Si at 2.4 Å", "YZn ends, before relaxing and in one cell of its face, in Zn, Y at 1.0 Å, Zn at 2.1 Å"], "other_endings": ["in the same DFT with YZn ending in Y, Zn at 1.0 Å, Y at 2.1 Å, which ranks 0.18 J/m² behind: contact potential −1.72 eV and work of separation 2.94 J/m², with a bare work function of 2.69 eV for YZn and Y–Si nearest across (its joined cell's furthest atom, of Zn, moved 0.99 Å)", "in the same DFT with Pt₂Si₃ ending in Si, Pt at 0.9 Å, Si at 2.2 Å and YZn ending in Y, Zn at 1.0 Å, Y at 2.1 Å, which ranks 0.23 J/m² behind: contact potential −1.69 eV and work of separation 2.80 J/m², with a bare work function of 4.37 eV for Pt₂Si₃, a bare work function of 2.69 eV for YZn and Zn–Pt nearest across (its joined cell's furthest atom, of Si, moved 1.00 Å)"], "bonding": "shortest distance across 2.36 Å (Zn–Si, the film's atom first); contacts within 1.17 times their covalent radii and 0.7 Å of both atoms' shortest: Zn–Si 2.2 per nm² at 2.36–2.71 Å, Zn–Pt 17.3 per nm² at 2.56–2.77 Å, Y–Si 6.5 per nm² at 2.89–3.19 Å, Y–Pt 9.7 per nm² at 2.90–3.04 Å", "structure": {"cell_A": [[-1.951, 10.139, 0.0], [-7.805, -6.759, 0.0], [0.0, 0.0, 35.84]], "symbols": "Si Pt Si Si Pt Si Pt Si Si Pt Si Pt Si Si Pt Si Pt Si Si Pt Si Pt Si Si Pt Si Pt Si Si Pt Si Pt Si Si Pt Si Pt Si Si Pt Si Pt Si Si Pt Si Pt Si Si Pt Si Pt Si Si Pt Si Pt Si Si Pt Si Pt Si Si Pt Si Pt Si Si Pt Y Zn Y Zn Y Zn Y Zn Y Zn Y Zn Y Zn Y Zn Y Zn Y Zn Y Zn Y Zn Y Zn Y Zn Y Zn Y Zn Y Zn Y Zn Y Zn Y Zn Y Zn Y Zn Y Zn Y Zn", "substrate_atoms": 70, "positions_from_the_learned_potential_A": [[-5.86, -3.37, 6.94], [-5.86, -1.12, 7.73], [-3.91, -2.25, 8.68], [-5.85, -1.13, 10.23], [-3.9, -2.26, 11.08], [-5.92, -3.37, 12.44], [-4.0, -2.24, 13.74], [-6.02, -1.25, 14.61], [-3.98, -2.25, 16.13], [-6.15, -1.53, 16.98], [-7.81, 0.01, 6.94], [-7.81, 2.26, 7.73], [-5.86, 1.13, 8.68], [-7.8, 2.25, 10.23], [-5.85, 1.12, 11.08], [-7.89, 0.03, 12.39], [-6.0, 1.02, 13.82], [-7.89, 2.26, 14.72], [-6.02, 0.89, 16.27], [-7.88, 2.26, 17.13], [-3.91, 0.01, 6.94], [-3.91, 2.26, 7.73], [-1.96, 1.13, 8.68], [-3.9, 2.25, 10.23], [-1.95, 1.12, 11.08], [-3.91, 0.02, 12.47], [-1.85, 1.22, 13.77], [-3.96, 2.01, 14.6], [-1.64, 1.42, 16.19], [-3.82, 1.78, 17.02], [-5.86, 3.39, 6.94], [-5.86, 5.64, 7.73], [-3.91, 4.51, 8.68], [-5.85, 5.63, 10.23], [-3.9, 4.5, 11.08], [-5.9, 3.32, 12.41], [-3.98, 4.31, 13.78], [-5.77, 5.64, 14.6], [-3.91, 4.04, 16.2], [-5.47, 5.64, 16.98], [-0.01, 0.01, 6.94], [-7.81, -4.5, 7.73], [-7.81, 4.51, 8.68], [-7.8, -4.51, 10.23], [-7.8, 4.5, 11.08], [-7.79, -6.73, 12.41], [-7.75, 4.52, 13.82], [-7.68, -4.35, 14.58], [-7.62, 4.55, 16.26], [-7.53, -4.13, 17.01], [-1.96, 3.39, 6.94], [-1.96, 5.64, 7.73], [-7.81, -2.25, 8.68], [-1.95, 5.63, 10.23], [-7.8, -2.26, 11.08], [-1.98, 3.38, 12.31], [-8.09, -2.11, 13.78], [-2.27, 5.76, 14.63], [-8.32, -2.06, 16.2], [-2.51, 5.75, 17.06], [-3.91, 6.76, 6.94], [-1.96, -1.12, 7.73], [-1.96, 7.89, 8.68], [-1.95, -1.13, 10.23], [-1.95, 7.88, 11.08], [-3.95, 6.73, 12.46], [-2.12, 8.0, 13.82], [-2.12, -0.99, 14.61], [-2.19, 8.09, 16.27], [-2.26, -0.73, 16.98], [-6.91, -2.83, 28.9], [-5.93, -0.01, 28.12], [-3.98, -2.26, 27.05], [-6.9, -2.83, 26.01], [-5.93, -0.01, 25.04], [-3.98, -2.26, 24.02], [-6.91, -2.85, 22.94], [-5.94, 0.02, 22.04], [-3.97, -2.28, 21.23], [-6.82, -2.35, 19.52], [-5.5, 0.34, 19.1], [-3.97, -2.25, 18.49], [-7.88, 2.24, 28.9], [-6.91, 5.06, 28.12], [-4.95, 2.81, 27.05], [-7.88, 2.24, 26.01], [-6.91, 5.06, 25.04], [-4.95, 2.81, 24.02], [-7.88, 2.23, 22.93], [-6.94, 5.04, 22.06], [-4.92, 2.95, 21.07], [-7.86, 2.25, 19.86], [-7.4, 5.25, 19.1], [-5.59, 3.23, 18.19], [-3.01, 0.55, 28.9], [-2.03, 3.37, 28.12], [-7.88, -5.64, 27.05], [-3.0, 0.55, 26.01], [-2.03, 3.37, 25.04], [-7.88, -5.64, 24.02], [-3.03, 0.57, 22.92], [-2.02, 3.37, 21.99], [-7.99, -5.68, 21.08], [-2.63, 0.28, 19.52], [-2.01, 3.36, 18.69], [-0.11, 0.38, 18.19], [-3.98, 5.62, 28.9], [-3.0, 8.44, 28.12], [-8.86, -0.57, 27.05], [-3.98, 5.62, 26.01], [-3.0, 8.44, 25.04], [-8.85, -0.57, 24.02], [-3.95, 5.64, 22.95], [-2.97, 8.43, 22.06], [-8.79, -0.67, 21.06], [-4.37, 5.46, 19.48], [-2.9, 7.95, 19.11], [-8.16, -0.2, 18.2]], "relaxed_positions_A": [[-5.86, -3.37, 6.94], [-5.86, -1.12, 7.73], [-3.91, -2.25, 8.68], [-5.85, -1.13, 10.23], [-3.9, -2.26, 11.08], [-5.9, -3.38, 12.45], [-3.94, -2.32, 13.76], [-5.98, -1.35, 14.63], [-3.94, -2.3, 16.14], [-6.13, -1.59, 16.99], [-7.81, 0.01, 6.94], [-7.81, 2.26, 7.73], [-5.86, 1.13, 8.68], [-7.8, 2.25, 10.23], [-5.85, 1.12, 11.08], [-7.87, 0.01, 12.4], [-5.95, 0.91, 13.83], [-7.84, 2.19, 14.75], [-6.01, 0.82, 16.3], [-7.84, 2.22, 17.17], [-3.91, 0.01, 6.94], [-3.91, 2.26, 7.73], [-1.96, 1.13, 8.68], [-3.9, 2.25, 10.23], [-1.95, 1.12, 11.08], [-3.88, -0.0, 12.46], [-1.78, 1.19, 13.79], [-3.92, 1.91, 14.62], [-1.62, 1.39, 16.23], [-3.83, 1.73, 17.01], [-5.86, 3.39, 6.94], [-5.86, 5.64, 7.73], [-3.91, 4.51, 8.68], [-5.85, 5.63, 10.23], [-3.9, 4.5, 11.08], [-5.87, 3.31, 12.37], [-3.94, 4.15, 13.78], [-5.69, 5.56, 14.63], [-3.86, 4.0, 16.2], [-5.4, 5.6, 17.0], [-0.01, 0.01, 6.94], [-7.81, -4.5, 7.73], [-7.81, 4.51, 8.68], [-7.8, -4.51, 10.23], [-7.8, 4.5, 11.08], [-7.76, -6.75, 12.39], [-7.68, 4.45, 13.83], [-7.61, -4.43, 14.63], [-7.56, 4.5, 16.3], [-7.49, -4.18, 17.02], [-1.96, 3.39, 6.94], [-1.96, 5.64, 7.73], [-7.81, -2.25, 8.68], [-1.95, 5.63, 10.23], [-7.8, -2.26, 11.08], [-1.97, 3.37, 12.26], [-8.04, -2.21, 13.77], [-2.22, 5.68, 14.57], [-8.29, -2.12, 16.2], [-2.47, 5.75, 16.97], [-3.91, 6.76, 6.94], [-1.96, -1.12, 7.73], [-1.96, 7.89, 8.68], [-1.95, -1.13, 10.23], [-1.95, 7.88, 11.08], [-3.92, 6.72, 12.41], [-2.08, 7.97, 13.83], [-2.08, -1.03, 14.64], [-2.15, 8.09, 16.3], [-2.24, -0.75, 16.99], [-6.9, -2.85, 28.94], [-5.92, -0.03, 28.15], [-3.97, -2.29, 27.08], [-6.89, -2.85, 26.04], [-5.92, -0.04, 25.07], [-3.96, -2.29, 24.06], [-6.88, -2.87, 22.95], [-5.93, 0.01, 22.06], [-3.97, -2.27, 21.23], [-6.81, -2.36, 19.53], [-5.49, 0.32, 19.09], [-3.94, -2.29, 18.49], [-7.87, 2.22, 28.94], [-6.9, 5.04, 28.15], [-4.94, 2.78, 27.08], [-7.87, 2.22, 26.04], [-6.9, 5.03, 25.07], [-4.94, 2.78, 24.06], [-7.87, 2.23, 22.97], [-6.88, 5.02, 22.06], [-4.87, 2.85, 21.1], [-7.85, 2.21, 19.87], [-7.39, 5.22, 19.09], [-5.51, 3.21, 18.24], [-3.0, 0.53, 28.94], [-2.02, 3.35, 28.15], [-7.87, -5.67, 27.08], [-2.99, 0.53, 26.04], [-2.02, 3.34, 25.07], [-7.87, -5.67, 24.06], [-3.01, 0.54, 22.96], [-2.0, 3.35, 22.06], [-7.95, -5.63, 21.09], [-2.59, 0.2, 19.57], [-2.01, 3.36, 18.69], [-0.12, 0.36, 18.23], [-3.97, 5.6, 28.94], [-2.99, 8.42, 28.15], [-8.84, -0.6, 27.08], [-3.97, 5.6, 26.04], [-2.99, 8.41, 25.07], [-8.84, -0.6, 24.06], [-3.95, 5.63, 22.95], [-2.95, 8.45, 22.06], [-8.8, -0.68, 21.1], [-4.43, 5.43, 19.57], [-2.88, 7.88, 19.09], [-8.16, -0.29, 18.22]], "largest_force_eV_per_A": 0.06}, "run_times": ["structure search with the learned potential PET-MAD and D3 (118 atoms): 387 s on 16 vCPUs (AMD EPYC).", "r²SCAN+rVV10 relaxation of a slab in our DFT code, 7 runs (48 to 118 atoms): 31 to 303 s each on 16 vCPUs (AMD EPYC, Intel Xeon).", "r²SCAN+rVV10 single point of a slab in our DFT code, 7 runs (48 to 118 atoms): 26 to 332 s each on 16 vCPUs (AMD EPYC, Intel Xeon)."]}